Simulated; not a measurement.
{"material": "amorphous Bi₅₆Zr₂₇Zn₁₇ oxide", "family": "optical oxide films and glasses", "design": {"base": "Bi", "second": "Zn", "second_percent": 17, "third": "Zr", "third_percent": 27, "fourth": null, "fourth_percent": 0}, "nominal_atomic_percent": {"Bi": 21.96, "O": 60.78, "Zn": 6.67, "Zr": 10.59}, "method": "One cell of this glass, which learned potentials quenched from the melt and DFT then relaxed. One cell's values scatter about the glass's. Springs kept the hot anions from pairing. So fast a quench leaves more disorder than a real glass has, and the composition may really crystallise or unmix. VASP then calculated the cells in r²SCAN+rVV10 at one k-point, without spin. A cell counts as relaxed if no force is over 0.15 eV/Å. A learned potential proposes how the ions follow a strain or a field, and directions in which it slides are pinned. That can leave one cell's modulus a fifth too high. The moduli are Voigt's averages, an upper bound. Neighbours are counted within 1.32 times the cation's usual distance to its three nearest anions, and their means are over the cations. The mean bond length averages each kind of bond's median. The formation energy is from the elements' crystals and molecules, whose runs had their own cutoff and k-meshes, with no correction. The electrons' responses are plain r²SCAN's. ε∞ and the Born charges are from our DFT code, by perturbation theory on a 3×3×3 mesh, and the ions' part of κ from its r²SCAN+rVV10 forces at one k-point. For the charges and the ions' part, our DFT code first relaxed each cell's atoms and volume again, in r²SCAN+rVV10. ε∞, the other values and any relaxed structure shown are of the cells as VASP had relaxed them. The spectrum is VASP's, of independent electrons on a 2×2×2 mesh, with the empty bands raised by HSE06's shift. Tauc's line is fitted where α is 30,000 to 200,000 per cm, and no gap is given where it ends well below the cells' lowest transitions. The index is at 633 nm, from our DFT code's ε∞, with that spectrum's dispersion.", "check_against_measurements": {"summary": "Against measurements on dense films and bulk glasses of oxides and oxynitrides, this method's mean error, and its root-mean-square error in a change, were: density 1% low and 5% (45 cases); Young's modulus 18% low and 21% (29 cases); index 1% high and 3% (34 cases); dielectric constant κ 3% low and 37% (76 cases); Tauc gap 13% low and 23% (31 cases, and 1 with no value). Over amorphous materials of all sorts, they were 1% high and 2% for 50 bond lengths, and 1% high and 13% for 53 coordination numbers. No formation energy or thermal conductivity was compared. Those cases had ε∞, the Born charges and the forces from VASP, so the index and κ with our DFT code's haven't been compared with measurements.", "properties": {"density": {"bar": "met", "least_change_taken_as_resolved": "12%"}, "Young's modulus": {"bar": "missed, with an error in a change of 21% (23% among films), against a bar of 11% and 64% for predicting no change", "least_change_taken_as_resolved": "26%"}, "refractive index": {"bar": "missed, with an error in a change of 4.1% among films, against a bar of 3.5% and 19% for predicting no change", "least_change_taken_as_resolved": "7%"}, "dielectric constant κ": {"bar": "missed, with an error in a change of 37% (45% among films), against a bar of 15% and 90% for predicting no change", "least_change_taken_as_resolved": "57%"}, "Tauc gap": {"bar": "missed, with an error in a change of 23%, against a bar of 9% and 39% for predicting no change", "least_change_taken_as_resolved": "26%"}, "mean bond length": {"bar": "missed, with an error in a change of 2.7% among films, against a bar of 2% and 22% for predicting no change", "least_change_taken_as_resolved": "4%"}, "mean coordination number": {"bar": "missed, with an error in a change of 13% (15% among films), against a bar of 10% and 69% for predicting no change", "least_change_taken_as_resolved": "17%"}}}, "atoms_in_the_cell": {"Bi": 22, "O": 62, "Zn": 7, "Zr": 11}, "density_g_per_cm3": 7.289, "youngs_modulus_gpa": 58.715, "mean_coordination": 5.225, "mean_bond_length_angstrom": 2.189, "formation_energy_ev_per_atom": -2.07, "static_dielectric_constant": 24.574, "refractive_index": 2.3, "tauc_gap_ev": 3.275, "bulk_modulus_gpa": 42.413, "shear_modulus_gpa": 23.13, "electronic_dielectric_constant": 4.957, "hse06_gap_between_levels_at_gamma_ev": 3.222, "failures": [], "structure_from_the_learned_potential": {"cubic_cell_side_angstrom": 11.913, "positions_angstrom": {"Bi": [[8.156, 6.967, 5.239], [7.505, 2.265, 11.644], [3.803, 0.904, 0.207], [8.512, 6.426, 1.116], [5.493, 4.615, 5.53], [5.969, 11.323, 9.668], [2.56, 9.302, 3.522], [6.387, 6.633, 8.54], [7.266, 11.689, 4.204], [5.205, 7.971, 11.676], [1.563, 6.387, 11.676], [7.015, 2.385, 7.312], [9.164, 10.804, 7.419], [4.058, 4.265, 10.304], [9.135, 8.439, 9.848], [10.956, 10.545, 4.271], [11.131, 5.934, 3.329], [1.457, 7.207, 6.304], [10.633, 4.88, 6.807], [2.317, 9.847, 10.617], [3.281, 1.507, 3.999], [5.577, 9.397, 6.382]], "O": [[1.527, 6.811, 4.21], [8.351, 0.75, 7.97], [6.009, 6.666, 5.364], [9.846, 2.156, 3.752], [7.175, 1.783, 4.638], [0.451, 9.044, 11.529], [10.516, 2.427, 6.856], [4.177, 5.908, 3.264], [7.765, 4.526, 5.083], [1.997, 5.467, 9.818], [5.796, 4.659, 7.622], [3.02, 7.937, 11.294], [7.612, 7.603, 3.306], [9.01, 4.771, 11.615], [4.767, 9.793, 10.576], [0.143, 1.76, 9.464], [10.642, 4.007, 9.213], [6.289, 3.601, 2.697], [2.476, 2.897, 8.529], [3.092, 4.961, 5.711], [4.763, 8.646, 1.832], [9.346, 9.294, 11.719], [3.281, 5.191, 0.291], [11.338, 6.958, 6.221], [2.537, 11.047, 0.414], [1.62, 9.229, 5.502], [2.071, 1.312, 2.001], [8.391, 6.067, 8.314], [0.586, 9.86, 2.576], [11.67, 0.484, 3.496], [7.423, 7.493, 10.461], [7.918, 9.965, 9.003], [1.561, 2.718, 4.596], [9.112, 11.506, 5.178], [11.35, 11.627, 0.566], [6.56, 0.374, 11.417], [0.129, 0.299, 6.079], [5.299, 5.978, 10.236], [3.522, 1.854, 6.207], [6.137, 6.196, 1.493], [3.831, 0.382, 10.058], [0.386, 4.16, 11.495], [2.228, 11.602, 7.814], [0.858, 4.906, 2.352], [6.196, 11.349, 6.0], [10.628, 11.716, 8.905], [9.831, 10.749, 2.465], [5.49, 1.559, 8.445], [9.23, 4.942, 2.55], [7.583, 8.845, 6.122], [2.684, 11.355, 4.269], [8.119, 3.07, 9.04], [4.824, 8.995, 4.484], [2.483, 2.485, 11.489], [0.698, 4.489, 7.441], [11.339, 4.215, 4.873], [11.436, 2.419, 1.357], [9.703, 1.795, 10.975], [8.354, 1.793, 1.702], [3.212, 3.601, 2.481], [5.335, 3.367, 0.014], [10.623, 7.456, 1.648]], "Zn": [[0.395, 0.378, 8.023], [11.177, 0.407, 10.763], [10.476, 3.53, 11.876], [1.103, 11.59, 1.711], [2.193, 3.459, 6.551], [8.832, 4.849, 9.697], [1.806, 11.132, 5.995]], "Zr": [[10.204, 0.938, 1.997], [1.449, 3.15, 1.197], [8.091, 3.264, 3.521], [10.946, 9.391, 0.965], [3.49, 1.252, 8.157], [5.568, 7.485, 3.174], [0.779, 3.771, 9.457], [11.44, 2.062, 5.004], [2.435, 5.004, 3.818], [4.947, 4.546, 1.631], [9.927, 1.996, 8.821]]}}, "structure_relaxed_by_dft": {"cubic_cell_side_angstrom": 11.711, "positions_angstrom": {"Bi": [[8.242, 7.081, 5.255], [7.324, 2.197, 11.424], [3.835, 0.809, 0.282], [8.381, 6.391, 1.141], [5.566, 4.698, 5.367], [5.899, 11.094, 9.432], [2.506, 9.004, 3.485], [6.234, 6.665, 8.304], [7.131, 11.556, 4.167], [5.262, 7.953, 11.47], [1.456, 6.42, 11.604], [6.726, 2.27, 7.17], [8.984, 10.558, 7.223], [3.948, 4.291, 10.135], [9.209, 8.065, 9.424], [10.747, 10.276, 4.156], [10.979, 5.875, 3.38], [1.352, 6.958, 6.395], [10.248, 4.743, 6.717], [2.415, 9.684, 10.322], [3.311, 1.424, 3.976], [5.453, 9.344, 6.281]], "O": [[1.461, 6.657, 4.259], [8.084, 0.665, 7.909], [6.045, 6.775, 5.262], [9.686, 2.04, 3.618], [7.031, 1.877, 4.611], [0.377, 8.652, 11.183], [10.361, 2.312, 6.773], [4.126, 5.92, 3.258], [7.82, 4.566, 5.108], [1.906, 5.537, 9.68], [5.797, 4.711, 7.529], [3.085, 7.857, 11.378], [7.556, 7.474, 2.987], [8.584, 4.317, 11.618], [4.609, 9.374, 9.852], [0.126, 1.795, 9.276], [10.345, 4.053, 9.093], [6.245, 3.821, 2.794], [2.41, 2.98, 8.432], [3.084, 4.932, 5.741], [4.781, 8.73, 1.778], [9.088, 8.767, 11.414], [3.071, 4.952, 0.385], [10.99, 6.851, 6.16], [2.535, 10.777, 0.43], [1.644, 8.984, 5.504], [2.117, 1.283, 1.988], [8.245, 6.652, 7.385], [0.494, 9.552, 2.498], [11.503, 0.387, 3.351], [7.794, 6.537, 9.935], [7.729, 9.463, 8.788], [1.572, 2.638, 4.618], [9.007, 11.484, 5.139], [11.19, 11.307, 0.499], [6.287, 0.146, 11.325], [0.081, 0.155, 5.925], [5.1, 6.094, 10.127], [3.56, 1.765, 6.222], [5.878, 6.251, 1.296], [3.704, 0.138, 9.93], [0.333, 4.16, 11.338], [2.146, 11.376, 7.756], [0.893, 4.81, 2.382], [5.943, 11.372, 5.967], [10.398, 11.491, 8.784], [9.545, 10.549, 2.363], [5.317, 1.639, 8.6], [9.17, 4.859, 2.521], [7.482, 9.109, 5.713], [2.576, 11.106, 4.152], [7.949, 3.093, 8.791], [4.708, 8.977, 4.375], [2.524, 2.4, 11.238], [0.618, 4.57, 7.305], [11.052, 4.081, 4.784], [11.331, 2.292, 1.308], [9.536, 1.688, 10.831], [8.109, 1.773, 1.693], [3.258, 3.497, 2.556], [5.29, 3.339, 0.04], [10.473, 7.25, 1.577]], "Zn": [[0.312, 0.341, 7.854], [11.141, 0.449, 10.576], [10.275, 3.475, 0.126], [1.111, 11.35, 1.764], [2.158, 3.413, 6.49], [8.537, 4.737, 9.715], [1.816, 10.868, 5.933]], "Zr": [[9.983, 0.867, 1.869], [1.533, 3.128, 1.151], [8.06, 3.306, 3.484], [10.728, 9.156, 0.816], [3.35, 1.259, 8.164], [5.554, 7.495, 3.081], [0.693, 3.851, 9.305], [11.251, 1.947, 4.898], [2.449, 4.915, 3.838], [4.855, 4.539, 1.606], [9.685, 1.93, 8.711]]}}, "run_times": ["r²SCAN response to a field in our DFT code, 8 runs (99 to 102 atoms): 33 to 42 s each on one H100.", "r²SCAN+rVV10 relaxation in our DFT code, 4 runs (99 to 102 atoms): 115 to 326 s each on 8 vCPUs (AMD EPYC, Intel Xeon).", "r²SCAN+rVV10 force constants in our DFT code, along moves proposed by the learned potential PET-MAD-S 1.6, 4 runs (99 to 102 atoms): 174 to 239 s each on 8 vCPUs (AMD EPYC, Intel Xeon)."]}